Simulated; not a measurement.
{"conductor": "Cu (fcc)", "grain_boundary": "asymmetric 56.4° tilt boundary about [111], (-5 9 -4)/(-18 7 11)", "series": ["Asymmetric tilt boundaries about [111] in Cu (fcc)", "The asymmetric 56.4° tilt boundary about [111], (-5 9 -4)/(-18 7 11) in cubic conductors"], "method_of_the_energies": "Plane-wave PAW DFT in our DFT code, at 0 K, without vibrations or spin–orbit coupling. The periodic cell has 388 atoms, and two boundaries about 16 Å apart, which an inversion makes alike. r²SCAN relaxed its atoms (to 0.015 eV/Å, on a like mesh, and without the program's test for saddles) and its third vector. The energies are single points on a mesh of 52 k-points in the whole zone, in 2 layers along the normal, with a Gaussian smearing of 0.15 eV extrapolated to none, and with the search for lower electronic states on. Those in PBEsol and RPBE are on r²SCAN's structures, scaled evenly to each method's own bulk volume. The plane waves fade out smoothly around 450 eV in r²SCAN, 450 eV in PBEsol and 450 eV in RPBE. The boundary's energy is the excess over the perfect crystal, strained as each grain is, on the same k-points in the plane, so that much of their error cancels.", "method_of_the_resistance": "Landauer transmission at zero bias between two semi-infinite perfect crystals, from plane-wave PAW DFT in our DFT code, in r²SCAN, PBEsol and LAK (the meta-GGA of Lebeda, Aschebrock and Kümmel), all on one structure. The junction's potential comes from a slab of 567 atoms, with about 15 Å or more of each crystal, k-points that span 38 Å or more, a Gaussian smearing of 0.1 eV and no search for lower electronic states. Each crystal's potential comes from a bulk run of its own. The plane waves fade out smoothly around 450 eV in r²SCAN, 360 eV in PBEsol and 570 eV in LAK. The conductance per area, G, is averaged over the electrons' energies at 300 K, with the atoms at rest, and is summed over 34 inequivalent k-points in r²SCAN, on a fixed mesh of 16×4. With G₁ and G₂ the perfect crystals' ballistic conductances, the specific resistance is 1/G − (1/G₁ + 1/G₂)/2, a formula that takes the arriving electrons' directions to be randomised. 1 fΩ m² is 10⁻¹⁵ Ω m². The junction is one boundary of the periodic cell, cut midway to the next on each side, and not relaxed again. The program's second, refined self-consistent run was left out.", "structure_found_by": "Learned potentials only proposed the structures. 2 independent searches, and one more from their best, made 1,605 trials on the learned NEP89 and PET-MAD-XS, many with annealing, that varied the grains' slide and the boundary's number of atoms. The learned PET-MAD ranked the best. r²SCAN relaxed 6 candidates, and this is the lowest that ended soundly, as the relaxation's mesh ranked them. No larger repeat was tried, and the search kept the boundary to a layer about 10 Å thick.", "tests": "These tests began from our usual meshes, which have a single layer of k-points along the normal. We tested one randomly drawn high-angle boundary in each of nine conductors, in r²SCAN. Grains about 1.7 times as thick changed the energy by at most 3%. Outside MoSi2, they changed the resistance by 4% in Cu and by under 2% in the rest. In six, 18 Å of each crystal in place of 11, and a finer sum over k-points, each changed the resistance by under 1%. MoSi2's changed by 7% with a longer slab and by 2% with a finer sum. Searches twice as long, from other seeds, changed the energy by at most 1.9% for eight boundaries in elemental metals and eight in compounds, but two of their resistances by 5 and 9%. For one boundary each in CoAl, RhAl, IrAl, NiSi and NiSi2, 22 Å of each crystal in place of 15 changed the resistance by at most 0.4%, though a crystal's potential had strayed by up to 0.5 eV. On 15 ordered grain boundaries in 11 conductors, 25 Å of each crystal in the slab changed the resistance by at most 0.5%. As a second code, SIESTA with TBtrans repeated 21 of our smaller general boundaries and faults in PBEsol, on the same structures and by the same formula. Of those, 9 had guests, and all were drawn at random. Our DFT code's whole resistance differed from SIESTA's by a median 0.9%, and by at most 19%.", "lab_check": "This method missed its lab check. As a share of what measured polycrystals show for each boundary crossed, which is itself uncertain by up to twofold, the median resistance of three to five clean general boundaries was about 110% in Al, 30% in Cu and 30% in Ni. Against less certain measurements it was about 110% in Ag, 50% in Au and 90% in Mo. In Zn the search gave too few boundaries to compare. Earlier studies by this method missed too, as real boundaries in bulk metals resisted more than the calculated ones. These energies haven't been compared with measurements.", "geometry": {"chosen": "As one of a series of tilts about [111], with unlike planes on the two sides.", "lower grain": {"plane": "(-5 9 -4)", "along_x": "[-1 -1 -1]"}, "upper grain": {"plane": "(-18 7 11)", "along_x": "[-1 -1 -1]"}, "disorientation_deg": 56.4, "that_smallest_equivalent_rotation's_axis_from_the_boundary's_normal_deg": 90, "within_Brandon's_limit_of": "Σ3, at 3.6° from it", "largest_strain_of_either_grain_in_the_plane_percent": 0.31, "r²SCAN_lattice_constants_A": [3.576, 3.576, 3.576]}, "doubts": ["Some of these results are doubtful; see the notes after them."], "energy_J_m2": {"r²SCAN": 0.83, "PBEsol": 0.86, "RPBE": 0.67}, "resistance": {"r²SCAN": {"specific_resistance_fOhm_m2": 0.151, "conductance_per_fOhm_m2": 0.9679, "perfect_crystal's_ballistic_conductance_per_fOhm_m2": {"lower grain": 1.13, "upper grain": 1.14}, "percent_of_channels_reflected": {"lower grain": 14.4, "upper grain": 14.8}, "percent_that_must_reflect_for_want_of_a_channel_at_the_same_wavevector_of_this_cell": {"lower grain": 1.0, "upper grain": 2.0}, "change_in_the_resistance_on_every_other_k_point_percent": 4.6}, "PBEsol": {"specific_resistance_fOhm_m2": 0.15, "conductance_per_fOhm_m2": 0.9696, "perfect_crystal's_ballistic_conductance_per_fOhm_m2": {"lower grain": 1.13, "upper grain": 1.14}, "percent_of_channels_reflected": {"lower grain": 14.3, "upper grain": 14.8}, "percent_that_must_reflect_for_want_of_a_channel_at_the_same_wavevector_of_this_cell": {"lower grain": 1.0, "upper grain": 2.0}, "change_in_the_resistance_on_every_other_k_point_percent": 4.7}, "LAK": {"specific_resistance_fOhm_m2": 0.155, "conductance_per_fOhm_m2": 0.9614, "perfect_crystal's_ballistic_conductance_per_fOhm_m2": {"lower grain": 1.13, "upper grain": 1.13}, "percent_of_channels_reflected": {"lower grain": 14.6, "upper grain": 15.1}, "percent_that_must_reflect_for_want_of_a_channel_at_the_same_wavevector_of_this_cell": {"lower grain": 1.0, "upper grain": 2.0}, "change_in_the_resistance_on_every_other_k_point_percent": 5.4}}, "its_range_across_methods_as_percent_of_their_mean": 2.9, "resistivity_that_one_such_boundary_across_a_line_every_10_nm_would_add_uOhm_cm": {"r²SCAN": 1.51, "PBEsol": 1.5, "LAK": 1.55}, "resistance_over_that_of_a_wall_that_scatters_every_electron_at_random": {"r²SCAN": 0.17, "PBEsol": 0.17, "LAK": 0.17}, "another_form_of_this_boundary": {"about": "In r²SCAN, the highest form on which one of the searches ended, as the relaxation's mesh ranked them.", "energy_J_m2": 0.84, "specific_resistance_fOhm_m2": 0.154}, "the_boundary": {"about": "In r²SCAN, against the perfect crystal with as many atoms. An atom is disturbed if its dozen or so nearest neighbours lie, as a root mean square, over 0.25 Å from their places on either side.", "repeat's_area_A2": 141.7, "excess_volume_A3_per_A2": 0.19, "disturbed_atoms_per_nm2": 44.5, "thickness_of_their_layer_A": 6.0, "change_in_pairs_within_3.05_A_per_nm2": {"Cu–Cu": -10.6}, "shortest_distances_A": {"Cu–Cu": {"here": 2.29, "in_the_bulk": 2.53}}, "roomiest_hole's_distance_to_its_atoms_A": {"here": 1.95, "in_the_bulk": 1.79}}, "structure": {"repeat_in_the_plane_A": [[6.1932, 0.0, 0.0], [-2.0644, 22.872, 0.0]], "lower_crystal": {"fills_the_heights_below_A": -0.081, "vectors_A": [[6.1932, 0.0, 0.0], [2.0644, 11.436, 0.0], [0.0004, 2.531, 0.1616]], "atoms_A": [["Cu", -1.032, 11.436, 0.0]]}, "atoms_between_A": [["Cu", 3.0, 2.509, -0.028], ["Cu", -1.032, 11.436, 0.0], ["Cu", 3.097, 0.0, 0.0], ["Cu", 3.002, 5.049, 0.098], ["Cu", -0.996, 13.975, 0.264], ["Cu", 3.041, 7.588, 0.311], ["Cu", -0.959, 16.52, 0.498], ["Cu", 3.082, 10.126, 0.564], ["Cu", -0.936, 19.059, 0.674], ["Cu", 0.97, 1.218, 0.761], ["Cu", -0.975, 21.576, 0.764], ["Cu", 0.925, 3.725, 0.815], ["Cu", 3.119, 12.664, 0.828], ["Cu", 0.96, 6.254, 0.997], ["Cu", 3.154, 15.205, 1.083], ["Cu", 1.006, 8.791, 1.231], ["Cu", 3.18, 17.74, 1.31], ["Cu", 3.091, 22.738, 1.44], ["Cu", 5.062, 2.39, 1.449], ["Cu", 3.175, 20.255, 1.467], ["Cu", 1.045, 11.329, 1.488], ["Cu", 5.078, 4.949, 1.559], ["Cu", 1.078, 13.868, 1.747], ["Cu", 5.124, 7.493, 1.765], ["Cu", 1.103, 16.41, 1.986], ["Cu", 5.166, 10.026, 2.022], ["Cu", 3.024, 1.094, 2.172], ["Cu", 2.993, 3.649, 2.175], ["Cu", 1.111, 18.949, 2.177], ["Cu", 1.078, 21.472, 2.281], ["Cu", -0.995, 12.561, 2.29], ["Cu", 3.035, 6.187, 2.354], ["Cu", -0.97, 15.103, 2.546], ["Cu", 3.082, 8.713, 2.598], ["Cu", -0.959, 17.644, 2.773], ["Cu", 3.118, 11.242, 2.863], ["Cu", -0.973, 20.165, 2.936], ["Cu", -1.043, 22.667, 2.985], ["Cu", 0.935, 2.307, 3.001], ["Cu", 0.97, 4.835, 3.121], ["Cu", 3.146, 13.779, 3.129], ["Cu", 1.017, 7.369, 3.324], ["Cu", 3.161, 16.325, 3.386], ["Cu", 1.052, 9.898, 3.567], ["Cu", 5.098, 3.549, 3.593], ["Cu", 5.082, 0.954, 3.595], ["Cu", 3.152, 18.871, 3.617], ["Cu", 3.105, 21.384, 3.758], ["Cu", 5.14, 6.089, 3.774], ["Cu", 1.077, 12.43, 3.823], ["Cu", 5.181, 8.606, 4.027], ["Cu", 1.094, 14.969, 4.072], ["Cu", 3.034, 2.314, 4.253], ["Cu", 1.093, 17.519, 4.296], ["Cu", -0.985, 11.126, 4.297], ["Cu", 3.066, 4.805, 4.387], ["Cu", 1.068, 20.08, 4.489], ["Cu", 0.973, 22.649, 4.533], ["Cu", -0.967, 13.657, 4.566], ["Cu", 3.102, 7.299, 4.619], ["Cu", -0.962, 16.193, 4.821], ["Cu", 3.129, 9.804, 4.879], ["Cu", -0.981, 18.728, 5.047], ["Cu", 3.147, 12.329, 5.148], ["Cu", -1.034, 21.242, 5.182], ["Cu", 0.937, 0.846, 5.245], ["Cu", 1.066, 3.377, 5.348], ["Cu", 3.156, 14.873, 5.417], ["Cu", 1.097, 5.92, 5.502], ["Cu", 5.12, 2.156, 5.602], ["Cu", 3.147, 17.441, 5.679], ["Cu", 1.111, 8.442, 5.731], ["Cu", 5.167, 4.667, 5.735], ["Cu", 3.089, 20.056, 5.936], ["Cu", 1.122, 10.962, 5.98], ["Cu", 5.18, 7.162, 5.986], ["Cu", 2.842, 22.631, 6.078], ["Cu", 1.124, 13.487, 6.226], ["Cu", 5.193, 9.667, 6.258], ["Cu", 1.119, 16.021, 6.453], ["Cu", 2.879, 1.784, 6.522], ["Cu", -0.991, 12.182, 6.533], ["Cu", 1.091, 18.572, 6.66], ["Cu", 2.813, 4.475, 6.727], ["Cu", -0.988, 14.701, 6.805], ["Cu", 0.947, 21.159, 6.861], ["Cu", 2.821, 7.02, 6.981], ["Cu", -0.993, 17.213, 7.065], ["Cu", 2.817, 9.544, 7.249], ["Cu", -1.046, 19.699, 7.297], ["Cu", -1.418, 22.125, 7.401], ["Cu", 2.8, 12.061, 7.522], ["Cu", 0.502, 1.764, 7.561], ["Cu", 4.681, 3.206, 7.587], ["Cu", 0.597, 4.372, 7.774], ["Cu", 2.765, 14.574, 7.791], ["Cu", 4.703, 5.687, 7.85], ["Cu", 0.611, 6.915, 8.022], ["Cu", 2.714, 17.082, 8.054], ["Cu", 4.704, 8.189, 8.118], ["Cu", 0.607, 9.442, 8.303], ["Cu", 2.652, 19.57, 8.314], ["Cu", 2.536, 0.374, 8.336], ["Cu", 4.693, 10.705, 8.391], ["Cu", 0.593, 11.962, 8.597], ["Cu", 2.547, 21.998, 8.639], ["Cu", 4.669, 13.222, 8.661], ["Cu", 2.462, 2.956, 8.668], ["Cu", 0.567, 14.475, 8.904], ["Cu", 4.633, 15.736, 8.923], ["Cu", 2.476, 5.519, 8.973], ["Cu", -1.596, 18.244, 9.178], ["Cu", 4.515, 1.539, 9.196], ["Cu", 0.533, 16.974, 9.229], ["Cu", 2.484, 8.051, 9.255], ["Cu", -1.615, 20.74, 9.428], ["Cu", 2.481, 10.571, 9.541], ["Cu", 0.502, 19.449, 9.591], ["Cu", 0.413, 0.331, 9.678], ["Cu", 4.457, 4.159, 9.704], ["Cu", 2.472, 13.085, 9.829], ["Cu", 0.335, 2.84, 9.928], ["Cu", 4.474, 6.69, 9.994], ["Cu", 2.463, 15.587, 10.119], ["Cu", 0.35, 5.371, 10.218], ["Cu", 0.439, 21.837, 10.25], ["Cu", 4.482, 9.211, 10.276], ["Cu", 2.464, 18.07, 10.412], ["Cu", 0.364, 7.894, 10.506], ["Cu", 4.483, 11.728, 10.56], ["Cu", 2.427, 1.473, 10.618], ["Cu", 2.479, 20.518, 10.746], ["Cu", 0.368, 10.411, 10.807], ["Cu", 4.488, 14.241, 10.844], ["Cu", 2.356, 3.993, 10.959], ["Cu", 0.37, 12.917, 11.118], ["Cu", 4.507, 16.744, 11.124], ["Cu", 4.528, 0.099, 11.142], ["Cu", 2.367, 6.522, 11.264], ["Cu", -1.648, 19.235, 11.404], ["Cu", 0.38, 15.41, 11.44], ["Cu", 4.471, 2.6, 11.523], ["Cu", 2.377, 9.042, 11.559], ["Cu", -1.654, 21.709, 11.721], ["Cu", 0.403, 17.889, 11.779], ["Cu", 2.383, 11.553, 11.86], ["Cu", 4.445, 5.158, 11.892], ["Cu", 0.365, 1.329, 12.019], ["Cu", 2.394, 14.052, 12.164], ["Cu", 4.453, 7.689, 12.193], ["Cu", 0.415, 20.34, 12.205], ["Cu", 0.317, 3.832, 12.32], ["Cu", 2.421, 16.539, 12.471], ["Cu", 4.459, 10.208, 12.491], ["Cu", 0.387, 22.842, 12.594], ["Cu", 0.319, 6.348, 12.619], ["Cu", 2.457, 19.01, 12.792], ["Cu", 4.466, 12.716, 12.794], ["Cu", 0.328, 8.863, 12.921], ["Cu", 2.404, 2.476, 12.933], ["Cu", 4.482, 15.214, 13.098], ["Cu", 2.458, 21.487, 13.141], ["Cu", 0.333, 11.37, 13.234], ["Cu", 2.378, 4.992, 13.259], ["Cu", 4.512, 17.702, 13.402], ["Cu", 4.5, 1.111, 13.489], ["Cu", 0.343, 13.866, 13.552], ["Cu", 2.382, 7.508, 13.565], ["Cu", -1.67, 20.181, 13.727], ["Cu", 4.472, 3.624, 13.821], ["Cu", 2.387, 10.02, 13.874], ["Cu", 0.365, 16.351, 13.876], ["Cu", -1.685, 22.674, 14.051], ["Cu", 4.465, 6.153, 14.149], ["Cu", 2.392, 12.522, 14.189], ["Cu", 0.387, 18.826, 14.225], ["Cu", 0.357, 2.304, 14.366], ["Cu", 4.466, 8.672, 14.459], ["Cu", 2.406, 15.013, 14.507], ["Cu", 0.385, 21.318, 14.579], ["Cu", 0.341, 4.811, 14.671], ["Cu", 4.464, 11.182, 14.776], ["Cu", 2.432, 17.494, 14.826], ["Cu", 2.434, 0.951, 14.92], ["Cu", 0.339, 7.323, 14.974], ["Cu", 4.466, 13.681, 15.101], ["Cu", 2.447, 19.977, 15.153], ["Cu", 2.417, 3.462, 15.242], ["Cu", 0.336, 9.831, 15.286], ["Cu", 4.483, 16.17, 15.425], ["Cu", 2.445, 22.472, 15.485], ["Cu", 2.409, 5.979, 15.561], ["Cu", 0.333, 12.331, 15.607], ["Cu", -1.69, 18.65, 15.753], ["Cu", 4.501, 2.107, 15.809]], "upper_crystal": {"fills_the_heights_above_A": 15.842, "vectors_A": [[6.1932, 0.0, 0.0], [-2.0644, 22.872, 0.0], [-2.0642, 6.343, 0.0806]], "atoms_A": [["Cu", 2.421, 25.0, 15.802]]}}, "notes_on_the_results": {"doubts": ["A candidate that r²SCAN put 0.10 J/m² (12%) lower was set aside, since even a grain's middle had left the crystal's sites. That gain may come only from the cell's two boundaries meeting, but between thicker grains this one may spread further.", "Atoms in the middle between the two boundaries lie up to 0.2 Å from the crystal's sites, so the junction is strained where it meets the perfect crystals, and a longer cell may give other values.", "In r²SCAN and PBEsol: a crystal's potential in the slab strays from its bulk's by over 0.15 eV somewhere, so the slab may be too short."]}, "run_times": ["r²SCAN relaxation of the bulk, in our DFT code (1 atoms): 6 s on 16 vCPUs (AMD EPYC).", "r²SCAN relaxation of the two strained crystals, in our DFT code (1 atoms): 21 s on one H100.", "search for the boundary's low forms, on the learned potentials NEP89, PET-MAD-XS and PET-MAD, 3 runs: 3,101 to 3,306 s each on 32 vCPUs (AMD EPYC, Intel Xeon).", "r²SCAN relaxation of a form of the boundary, in our DFT code, 6 runs (388 to 408 atoms): 73 to 132 s each on one H100.", "r²SCAN single points of the grains' perfect crystals, in our DFT code, 2 runs (1 atoms): 9 to 14 s each on one H100.", "r²SCAN single point of the bicrystal, in our DFT code, 2 runs (388 to 408 atoms): 204 to 218 s each on one H100.", "PBEsol relaxation of the bulk, in our DFT code (1 atoms): 6 s on 16 vCPUs (AMD EPYC).", "PBEsol single point of the bicrystal, in our DFT code (388 atoms): 130 s on one H100.", "PBEsol single points of the grains' perfect crystals, in our DFT code (1 atoms): 12 s on one H100.", "RPBE relaxation of the bulk, in our DFT code (1 atoms): 6 s on 16 vCPUs (AMD EPYC).", "RPBE single point of the bicrystal, in our DFT code (388 atoms): 150 s on one H100.", "RPBE single points of the grains' perfect crystals, in our DFT code (1 atoms): 12 s on one H100.", "r²SCAN transmission in our DFT code, 2 runs (567 to 577 atoms): 646 to 706 s each on one H100.", "PBEsol transmission in our DFT code (567 atoms): 405 s on one H100.", "transmission in our DFT code, with no result as it ran out of memory: 153 s on one H100.", "LAK transmission in our DFT code, in which at least one calculation stopped for want of memory: 5 s on 32 vCPUs (AMD EPYC).", "LAK transmission in our DFT code (567 atoms): 1,055 s on one H100."]}